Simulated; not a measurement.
{"formula": "Na3YbCl6", "space_group": "R3", "property": "band gap", "method": {"name": "HSE06, without phonons or spin–orbit coupling", "program": "dft", "known_error": "We have no test on such magnets, and in our tests on 44 magnetic insulators of 3d metals HSE06 missed the measured gap by 0.7 eV on average."}, "notes": ["Whether the gap is direct is judged in the zone of the magnetic cell, which is twice as large as the crystal's primitive cell and folds its bands.", "Spin–orbit coupling, which is left out, splits a partly filled f shell, and may change this gap markedly.", "The remaining notes are on the crystal's structure and ground state.", "r²SCAN binds trivalent Yb too weakly, by about 0.6 eV for each Yb atom beyond its usual error, and divalent YbCl₂ by 0.4, in our tests against measurement. It also puts Yb's filled 4f levels too high, which narrows the gap of a compound of divalent Yb or closes it.", "r²SCAN+rVV10 can choose the wrong magnetic order, or give one to a crystal that really has none."], "caution": "The crystal's structure or ground state is in some doubt; see the notes after the results.", "values": {"band_gap_eV": 3.7, "gap_type": "direct", "least_direct_gap_eV": 3.7, "band_gap_with_spin_orbit_eV": null}, "structure": {"cell": {"a": 6.881, "c": 18.278}, "sites": [["Na", "3a", 0, 0, 0], ["Na", "3a", 0, 0, 0.1988], ["Na", "3a", 0, 0, 0.4925], ["Yb", "3a", 0, 0, 0.6915], ["Cl", "9b", 0.0325, 0.3361, 0.7657], ["Cl", "9b", 0.0385, 0.6735, 0.2698]], "relaxed_in": "r²SCAN+rVV10", "starting_structure": "a guess, made by putting other elements into another crystal's structure, and relaxing or resizing it with learned potentials"}, "ground_state": {"method": "r²SCAN+rVV10", "program": "dft", "energy_above_hull_meV_per_atom": 0, "band_gap_eV": 0.74, "band_gap_with_spin_orbit_eV": 0.62, "magnetic_order": "antiferromagnetic", "kind_of_order_is_decided_in_this_method": false}, "notes_on_the_results": {"notes": ["HSE06 with spin–orbit coupling isn't set up here for magnets. The change that the coupling makes in r²SCAN+rVV10 would leave a gap of 3.58 eV, but what it does to this partly filled shell there needn't hold in HSE06.", "The remaining notes are on the crystal's structure and ground state.", "The magnetic order is undecided, since the lowest states are too close to rank with confidence.", "The gap depends on the order: in r²SCAN+rVV10 and on the same k-points, another state, with a net moment of 1.0 μB per formula unit, has a gap that is 0.08 eV narrower."]}, "run_times": {"this_property": ["HSE06 single point with band energies (20 atoms, 16 k-points, bands at 2 k-points, spin-polarised): 8.1 min on 16 vCPUs (Intel Xeon)."]}}